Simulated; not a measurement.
{"film": "amorphous MgAl₂O₄", "guest": "Ta", "method": "Plane-wave PAW DFT in our DFT code, at Γ, in fixed periodic cells with one added atom of the guest. Many starts were proposed by a learned potential, and r²SCAN found every structure here, with a cutoff of 330 eV, coarse grids and a held total spin. Energies are single points at those structures, with a free spin and the program's search for lower electronic states, in r²SCAN, r²SCAN+rVV10 and PBEsol at 570 eV, and in HSE06 and DD-PBE0 at 510 eV. (The cutoffs are smooth, and the program's warnings quote their upper ends, 10% higher.) Another method may prefer another site, spin or path than r²SCAN's. DD-PBE0 is PBE0 with 1/ε∞ of exact exchange, here 0.36. A full shell with a wide gap was tested for a magnetic state only in r²SCAN. There is no spin–orbit coupling, and no thermal or zero-point term. A cell's highest filled and lowest empty Kohn–Sham levels are given where they lie at the guest, shifted for its images, which can put them outside the gap.", "cells": "The film is modelled by 6 periodic cells, with no surface, which were chosen from 8 for a low energy and a wide gap. First the learned potential PET-MAD-S 1.6 quenched them from the melt at a median rate of about 60 K/ps, with springs to keep hot anions from pairing. r²SCAN, in an earlier build of our DFT code, then aged each by keeping whichever of over 100 local disturbances lowered it, and r²SCAN+rVV10 relaxed it to zero stress. This record uses 2 of them.", "check_against_measurements": "We found no measured energy of solution or charge level to check these against. Ten ions' bonds in silica, two silicate glasses and As₂Se₃ were a mean of 3.7% from those in X-ray absorption, and mostly too long, which missed our mark of 3%. The measured ions have compensating charges nearby, which these lack, and six are in a glass of another composition.", "known_errors": "Cells scatter by a median 0.14 eV, and in 10 trials another seed's first search moved the stablest energy by a mean of 0.15 eV (each about 6% of a typical one), and at worst by 0.65 eV. In cells four times as large, 9 energies at charge +1 moved by a mean of 0.02 eV (about 1%), 16 at +2 by 0.10 eV (2%), and 10 at higher charges by 0.25 eV (5%), and at worst by 0.53 eV. About a tenth of charged sites have a potential that is centred away from the guest, and can be further off. VASP's r²SCAN, at the same structures, differed from 21 energies of solution by a mean of 0.04 eV (1.5%). A search twice as hard found a site over 0.1 eV lower for 16 of 81 charges, and ended that much higher for 3. Real films have rarer and deeper sites, and other defects, than a few small cells do, and their density may differ.", "film_alone": {"atoms_in_a_cell": {"Al": 30, "Mg": 15, "O": 60}, "density_g_per_cm3": 3.11, "r²SCAN_permittivity_at_Γ_as_a_median_of_three_cells": {"static": 8.49, "optical": 2.79}, "gap_at_Γ_eV": {"r²SCAN": 4.29, "r²SCAN+rVV10": 4.22, "PBEsol": 3.54, "HSE06": 5.33, "DD-PBE0": 7.17}}, "definitions": "An energy of solution is that of moving one atom from its own crystal (bcc Ta, relaxed in each semilocal method on a dense mesh), or from the vacuum, to the lowest site found in a cell. Any electrons go to or from the middle of that method's gap. A real contact sets another Fermi level, and each eV higher adds the charge × 1 eV, so a negative energy needn't mean that the metal dissolves. A charge is the whole cell's, and needn't be the guest's oxidation state. Its images are corrected by Kumagai and Oba's scheme. Charges from 0 to +4 were tried. A learned potential relaxed over 100 starts in a cell, in its voids and its bonds, and at each charge r²SCAN relaxed the lowest few and some others. In cell 1 r²SCAN also started from low sites found there for Ir, Co and Mn. In cell 2 r²SCAN also started from low sites found there for Pt and W. The guest replaces no atom, so a slow reaction with the film could end lower. A charge has values only if r²SCAN leaves no loose electron, hole or spin in the film in at least half of the cells, though the film's own bonds may take up or give a pair of electrons. A level under 0 or over the gap lies in a band. Two of the film's atoms count as bonded up to 0.33 Å over their covalent radii's sum, unless both are Si, Ge, B or P and they share two or more N, O or C neighbours. A bond is listed as broken or made only if their distance also changes by over 0.5 Å, and a metal's contacts with metals, Si or Ge aren't listed.", "stablest_charge_at_mid-gap": {"r²SCAN": "+4", "r²SCAN+rVV10": "+4", "PBEsol": "+4", "HSE06": "+4", "DD-PBE0": "+4"}, "references'_moments_μB": {"the_free_atom": 3.0}, "mean_charge_levels_over_the_valence_edge_eV": {"r²SCAN": {"+4/+3": 2.62, "+3/+2": 2.7, "+2/+1": 3.45, "+1/0": 3.73}, "r²SCAN+rVV10": {"+4/+3": 2.64, "+3/+2": 2.66, "+2/+1": 3.44, "+1/0": 3.69}, "PBEsol": {"+4/+3": 2.32, "+3/+2": 2.33, "+2/+1": 3.03, "+1/0": 3.37}, "HSE06": {"+4/+3": 3.37, "+3/+2": 3.6, "+2/+1": 4.25, "+1/0": 4.61}, "DD-PBE0": {"+4/+3": 4.45, "+3/+2": 4.75, "+2/+1": 5.38, "+1/0": 5.76}}, "methods_agree_on": {"the_stablest_charge": true, "the_sign_from_its_crystal": true, "the_sign_from_the_free_atom": true}, "by_charge": {"0": {"mean_from_its_crystal_eV": {"r²SCAN": 4.89, "r²SCAN+rVV10": 4.71, "PBEsol": 4.49}, "mean_from_the_free_atom_eV": {"r²SCAN": -3.03, "r²SCAN+rVV10": -3.6, "PBEsol": -4.44, "HSE06": -2.62, "DD-PBE0": -2.48}, "r²SCAN_lowest_sites": {"cell 1": {"from_its_crystal_eV": 5.17, "film's_bonds_changed": {"broken": {"Al–O": 3, "Mg–O": 5}, "made": {"Al–O": 3, "Mg–O": 8}}, "guest's_Bader_charge_e": 1.01, "cell's_moment_μB": 1.0, "guest's_Hirshfeld_moment_μB": 0.54, "highest_filled_level": {"over_the_film's_valence_edge_eV": 3.5, "share_on_the_guest": 0.39}, "atoms_within_3.6_Å_of_the_guest_xyz": "O -0.91 -0.47 -1.68; O -0.37 -2.14 0.41; O 1.33 -0.71 1.76; O 2.13 0.36 -0.86; O 1.16 1.83 1.15; O 0.18 2.07 -1.36; Al -2.28 1.18 0.37; Al -2.08 -1.62 0.54; Al 1.88 2.15 -0.60; Al 0.79 0.64 2.83; Mg -1.44 1.35 -2.32; Al 0.99 -2.51 1.56; Al -0.22 2.90 1.58"}, "cell 2": {"film's_bonds_changed": {"broken": {"Al–O": 4, "Mg–O": 6}, "made": {"Al–O": 2, "Mg–O": 8}}, "neighbours_Å": "O 2.00, O 2.01, O 2.10, O 2.12, O 2.24, Al 2.81, Mg 3.04", "cell's_moment_μB": 1.0, "guest's_Hirshfeld_moment_μB": 0.58, "highest_filled_level": {"over_the_film's_valence_edge_eV": 3.0, "share_on_the_guest": 0.48}, "lowest_empty_level": {"over_the_film's_valence_edge_eV": 4.44, "share_on_the_guest": 0.36}}}}, "+1": {"mean_from_its_crystal_eV": {"r²SCAN": 3.31, "r²SCAN+rVV10": 3.12, "PBEsol": 2.89}, "mean_from_the_free_atom_eV": {"r²SCAN": -4.61, "r²SCAN+rVV10": -5.18, "PBEsol": -6.04, "HSE06": -4.57, "DD-PBE0": -4.66}, "r²SCAN_lowest_sites": {"cell 1": {"from_its_crystal_eV": 3.42, "charge_correction_in_that_eV": 0.15, "film's_bonds_changed": {"broken": {"Al–O": 2, "Mg–O": 5}, "made": {"Al–O": 3, "Mg–O": 7}}, "neighbours_Å": "O 1.87, O 2.18, O 2.21, O 2.34, O 2.36, O 2.52, Al 2.65, Al 2.66", "guest's_Bader_charge_e": 0.97, "cell's_moment_μB": 0, "highest_filled_level": {"over_the_film's_valence_edge_eV": 3.01, "share_on_the_guest": 0.49}}, "cell 2": {"charge_correction_in_that_eV": 0.27, "film's_bonds_changed": {"broken": {"Al–O": 1, "Mg–O": 4}, "made": {"Mg–O": 4}}, "guest's_Bader_charge_e": 1.41, "cell's_moment_μB": 0.0, "guest's_Hirshfeld_moment_μB": 0.03, "highest_filled_level": {"over_the_film's_valence_edge_eV": 2.6, "share_on_the_guest": 0.49}}}}, "+2": {"mean_from_its_crystal_eV": {"r²SCAN": 2.0, "r²SCAN+rVV10": 1.79, "PBEsol": 1.63}, "mean_from_the_free_atom_eV": {"r²SCAN": -5.91, "r²SCAN+rVV10": -6.51, "PBEsol": -7.3, "HSE06": -6.15, "DD-PBE0": -6.46}, "r²SCAN_lowest_sites": {"cell 1": {"from_its_crystal_eV": 2.26, "charge_correction_in_that_eV": 0.69, "film's_bonds_changed": {"broken": {"Al–O": 1, "Mg–O": 5}, "made": {"Al–O": 3, "Mg–O": 7}}, "neighbours_Å": "O 1.93, O 2.11, O 2.19, O 2.20, O 2.25, O 2.43, Al 2.80", "guest's_Bader_charge_e": 1.56, "cell's_moment_μB": 1.0, "guest's_Hirshfeld_moment_μB": 0.68, "highest_filled_level": {"over_the_film's_valence_edge_eV": 2.08, "share_on_the_guest": 0.57}, "lowest_empty_level": {"over_the_film's_valence_edge_eV": 3.6, "share_on_the_guest": 0.52}}, "cell 2": {"charge_correction_in_that_eV": 0.78, "film's_bonds_changed": {"broken": {"Al–O": 2, "Mg–O": 4}, "made": {"Al–O": 1, "Mg–O": 6}}, "neighbours_Å": "O 1.98, O 1.99, O 2.10, O 2.17, O 2.25, Al 2.79, Mg 3.08", "guest's_Bader_charge_e": 1.57, "cell's_moment_μB": 1.0, "guest's_Hirshfeld_moment_μB": 0.58, "highest_filled_level": {"over_the_film's_valence_edge_eV": 2.34, "share_on_the_guest": 0.48}}}}, "+3": {"mean_from_its_crystal_eV": {"r²SCAN+rVV10": 1.23, "PBEsol": 1.07}, "mean_from_the_free_atom_eV": {"r²SCAN": -6.47, "r²SCAN+rVV10": -7.07, "PBEsol": -7.87, "HSE06": -7.09, "DD-PBE0": -7.63}, "r²SCAN_lowest_sites": {"cell 1": {"charge_correction_in_that_eV": 1.92, "film's_bonds_changed": {"broken": {"Al–O": 2, "Mg–O": 5}, "made": {"Mg–O": 5}}, "neighbours_Å": "O 1.94, O 2.07, O 2.07, O 2.13, O 2.23, O 2.24, Al 2.65", "guest's_Bader_charge_e": 1.99, "cell's_moment_μB": 0, "highest_filled_level": {"over_the_film's_valence_edge_eV": 1.11, "share_on_the_guest": 0.36}, "lowest_empty_level": {"over_the_film's_valence_edge_eV": 2.8, "share_on_the_guest": 0.57}, "atoms_within_3.6_Å_of_the_guest_xyz": "O 0.40 1.50 -1.16; O -0.84 -1.89 -0.01; O 0.61 -0.85 -1.79; O 1.46 -1.34 0.78; O -0.92 1.06 1.73; O -2.04 0.73 -0.57; Al 1.95 1.51 0.99; Al 1.25 0.82 -2.61; Al 0.52 -2.91 0.63; Mg -1.29 1.57 -2.29; Al -2.40 1.77 0.86; Al -0.33 -2.54 -1.88; Mg 2.39 -1.73 -1.36; O 0.93 2.88 1.44"}, "cell 2": {"charge_correction_in_that_eV": 1.72, "film's_bonds_changed": {"broken": {"Al–O": 2, "Mg–O": 4}, "made": {"Al–O": 2, "Mg–O": 6}}, "guest's_Bader_charge_e": 1.99, "cell's_moment_μB": 0, "highest_filled_level": {"over_the_film's_valence_edge_eV": 1.67, "share_on_the_guest": 0.51}, "atoms_within_3.6_Å_of_the_guest_xyz": "O -0.50 0.11 -1.90; O -1.95 -0.46 0.30; O 1.56 0.93 0.90; O -0.84 1.57 1.14; O 1.82 -1.03 -0.49; Al -2.56 1.31 0.44; Al -0.86 1.89 -2.11; Mg 0.76 2.79 0.69; Mg -0.45 -2.08 2.08; O 0.51 2.76 -1.36; O -0.53 -0.23 3.10; Mg 1.43 0.25 2.81; Al 2.22 -2.13 0.95; Al 3.21 0.43 0.37; O -2.26 2.29 -1.05; O 1.50 -1.81 2.52; O 0.66 -2.56 -2.23; Al 2.19 -1.68 -2.11; Mg -0.90 -1.53 -3.01; Al -1.47 1.36 2.96"}}}}, "doubts": ["The cells are too small for a higher charge, which may be stabler.", "Some of these results are doubtful; see the notes after them."], "notes_on_the_results": {"doubts": ["At charge 0 in cell 2, in r²SCAN and r²SCAN+rVV10, an electron lies in the film, away from the guest."]}, "run_times": ["the guest's starting places, by geometry alone, 2 runs: 7 s each on 4 vCPUs (AMD EPYC 9755).", "relaxations with a learned potential, and not DFT, 20 runs (106 atoms): 4 to 22 s each on one shared H100.", "relaxations at each charge, in r²SCAN at the searches' cutoff, in our DFT code, 2 runs (106 atoms): 276 to 291 s each on one H100.", "relaxations at each charge, in r²SCAN at the searches' cutoff, in our DFT code, 11 runs (106 atoms): 224 to 1,689 s each on 4 vCPUs (AMD EPYC, AMD EPYC 9755).", "single points in r²SCAN, then r²SCAN+rVV10, then PBEsol, with the search for lower states, in our DFT code, 12 runs (105 to 106 atoms): 49 to 727 s each on 8 vCPUs (AMD EPYC, AMD EPYC 9755).", "single points in HSE06, then DD-PBE0, with the search for lower states, in our DFT code, 2 runs (105 atoms): 14 to 19 s each on one H200.", "relaxations of the film with the guest taken out, in r²SCAN at the searches' cutoff, in our DFT code, 6 runs (105 atoms): 122 to 706 s each on 4 vCPUs (AMD EPYC 9755).", "single points in r²SCAN, with the search for lower states, in our DFT code, 6 runs (105 atoms): 40 to 426 s each on 8 vCPUs (AMD EPYC 9755).", "single points in HSE06, then DD-PBE0, with the search for lower states, in our DFT code, 10 runs (106 atoms): 25 to 48 s each on one H100.", "the free atom in r²SCAN, in our DFT code (1 atoms): 185 s on 8 vCPUs (Intel Xeon).", "the free atom in r²SCAN+rVV10, in our DFT code (1 atoms): 312 s on 8 vCPUs (Intel Xeon).", "the free atom in PBEsol, in our DFT code (1 atoms): 91 s on 8 vCPUs (AMD EPYC).", "the free atom in HSE06, in our DFT code (1 atoms): 146 s on 8 vCPUs (AMD EPYC).", "the free atom in DD-PBE0, in our DFT code (1 atoms): 250 s on 8 vCPUs (AMD EPYC 9755).", "the guest's own crystal, relaxed in r²SCAN, in our DFT code (1 atoms): 25 s on 8 vCPUs (Intel Xeon).", "the guest's own crystal, relaxed in r²SCAN+rVV10, in our DFT code (1 atoms): 25 s on 8 vCPUs (Intel Xeon).", "the guest's own crystal, relaxed in PBEsol, in our DFT code (1 atoms): 19 s on 8 vCPUs (AMD EPYC)."]}